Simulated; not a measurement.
{"formula": "MgIn5", "space_group": "P-6m2", "property": "electric field gradients and quadrupole couplings", "method": {"name": "r²SCAN", "program": "dft", "known_error": "In our tests on 74 crystals, 83 quadrupole couplings of various elements lay typically 10% from the measured ones, and within 25% four times in five, though small ones can be far off."}, "notes": ["The gradients are for atoms at rest. Vzz is the tensor's principal value of largest size. A coupling is the size of eQVzz/h, for the isotope's tabulated quadrupole moment Q (Stone, IAEA, INDC(NDS)-0833, 2021). A site's number counts its element's sites in the structure's order.", "Spin–orbit coupling is left out, which can move the gradients at and beside In. In our tests it moved some heavy elements' by next to nothing, and Bi's in Bi₂Se₃ by over half."], "caution": "Some of these results are doubtful; see the notes after them.", "structure": {"cell": {"a": 3.341, "c": 15.8}, "sites": [["Mg", "1a", 0, 0, 0], ["In", "1d", "1/3", "2/3", 0.5], ["In", "2g", 0, 0, 0.3244], ["In", "2h", "1/3", "2/3", 0.1554]], "relaxed_in": "r²SCAN", "starting_structure": "a calculated one from the Materials Project"}, "values": {"sites": {"Mg": {"Vzz_1e21_V_per_m2": -0.03}, "In1": {"Vzz_1e21_V_per_m2": 1.54, "asymmetry": 0.0, "Vzz_axis": "along c", "isotope": "115In", "quadrupole_coupling_size_MHz": 28.7, "highest_NQR_line_MHz": 4.79}, "In2": {"Vzz_1e21_V_per_m2": -0.86, "asymmetry": 0.0, "Vzz_axis": "along c", "isotope": "115In", "quadrupole_coupling_size_MHz": 16.1, "highest_NQR_line_MHz": 2.68}, "In3": {"Vzz_1e21_V_per_m2": -5.37, "asymmetry": 0.0, "Vzz_axis": "along c", "isotope": "115In", "quadrupole_coupling_size_MHz": 100, "highest_NQR_line_MHz": 16.7}}}, "ground_state": {"method": "r²SCAN", "program": "dft", "energy_above_hull_meV_per_atom": 46, "magnetic_order": "none"}, "notes_on_the_results": {"notes": ["At In2, a coarser mesh of k-points changes the gradient by 21%.", "By Löwdin's projections, In1's p orbital along the axis of Vzz holds 0.54 electrons, and the two across it 0.56 each on average; In2's p orbital along the axis of Vzz holds 0.55 electrons, and the two across it 0.56 each on average; In3's p orbital along the axis of Vzz holds 0.86 electrons, and the two across it 0.64 each on average. These counts move charge from anions to cations, so they compare only between sites with like neighbours, and to about 0.03 electron. In our tests such counts followed large changes of a gradient, but not always those of about 10%.", "At Mg, a coarser mesh of k-points may change the gradient by up to a quarter, or by 0.04 × 10²¹ V/m² where it is small.", "At Mg the asymmetry comes out as 0.00, and 25Mg's coupling and highest NQR line as 0.16 and 0.048 MHz. Only Vzz is given as a value, and it shows only that the gradient is near zero, since in a metal so small a one may be mostly the k-mesh's noise.", "The remaining notes are on the crystal's structure and ground state.", "Another structure of this formula, one from Alexandria in space group Cmmm, lies 25 meV per atom below the crystal."]}, "run_times": {"this_property": ["r²SCAN single point with electric field gradients (6 atoms, 3,456 k-points): 21 s on 16 vCPUs (Intel Xeon).", "r²SCAN single point with electric field gradients (6 atoms, 1,444 k-points): 34 s on 4 vCPUs (Intel Xeon).", "r²SCAN single point (6 atoms, 900 k-points): 36 s on 4 vCPUs (Intel Xeon).", "Together these used 10 vCPU-minutes."]}}